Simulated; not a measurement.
{"formula": "CrIr", "space_group": "Cmmm", "property": "electric field gradients and quadrupole couplings", "method": {"name": "r²SCAN", "program": "dft", "known_error": "These runs use the DFT code's usual PAW data, as the ground state did."}, "notes": ["The gradients are for atoms at rest. Vzz is the tensor's principal value of largest size. A coupling is the size of eQVzz/h, for the isotope's tabulated quadrupole moment Q (Stone, IAEA, INDC(NDS)-0833, 2021).", "Spin–orbit coupling is left out, which can move the gradients at and beside Ir. In our tests it moved some heavy elements' by next to nothing, and Bi's in Bi₂Se₃ by over half.", "The gradients are those of the magnetic state, whose order, uneven filling of the orbitals or slight distortion can give a site a gradient or an asymmetry that the structure's symmetry forbids. Where it makes a site's atoms differ, the largest is given. An NQR line leaves out the hyperfine field of that order, which would split it.", "The remaining notes are on the crystal's structure and ground state.", "r²SCAN can give a metal moments that are too large, or that the real one lacks, and can choose the wrong order."], "caution": "Some of these results are doubtful; see the notes after them.", "values": {"sites": {"Cr": {"Vzz_1e21_V_per_m2": 0.39, "asymmetry": 0.37, "isotope": "53Cr", "quadrupole_coupling_size_MHz": 1.42, "highest_NQR_line_MHz": 0.724}, "Ir": {"Vzz_1e21_V_per_m2": 8.02, "asymmetry": 0.59, "Vzz_axis": "along a (towards a neighbouring Ir)", "isotope": "191Ir", "quadrupole_coupling_size_MHz": 158, "highest_NQR_line_MHz": 83.6}}}, "structure": {"cell": {"a": 5.726, "b": 6.772, "c": 2.772}, "sites": [["Cr", "4g", 0.2084, 0, 0], ["Ir", "4j", 0, 0.2861, 0.5]], "relaxed_in": "r²SCAN", "starting_structure": "a calculated one from the Alexandria database"}, "ground_state": {"method": "r²SCAN", "program": "dft", "energy_above_hull_meV_per_atom": 0, "magnetic_order": "antiferromagnetic"}, "notes_on_the_results": {"notes": ["By Löwdin's projections in the DFT code, Ir's d orbitals hold 7.94 electrons, and dxy + dx²−y² − (dxz + dyz)/2 − dz² is 0.00, with z along the axis of Vzz. These counts move charge from anions to cations, so they compare only between sites with like neighbours, and to about 0.03 electron. A positive imbalance makes Vzz more positive, but uneven p orbitals, which aren't counted, often outweigh it.", "The gradient at Ir is less sure than the known error says.", "At Cr, a coarser mesh of k-points may change the gradient by up to a quarter, or by 0.04 × 10²¹ V/m² where it is small."]}, "run_times": {"this_property": ["r²SCAN single point with electric field gradients (8 atoms, 16×16×16 k-mesh, spin-polarised): 65 s on 16 vCPUs (Intel Xeon).", "r²SCAN single point with electric field gradients on a coarser k-mesh as a check (8 atoms, 12×12×12 k-mesh, spin-polarised): 49 s on 16 vCPUs (Intel Xeon).", "r²SCAN single point (8 atoms, 10×10×10 k-mesh, spin-polarised): 36 s on 16 vCPUs (Intel Xeon).", "Together these used 40 vCPU-minutes."]}}